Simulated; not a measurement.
{"formula": "Ca2Ni4GaGe3", "space_group": "P-4m2", "property": "relaxed structure and formation energy", "method": {"name": "r²SCAN", "program": "dft", "known_error": "On alloys and other crystals with few anions or none in our tests, it missed measured formation enthalpies by 0.05 eV per atom and volumes by 1.5% on average. Its competing phases and elements may have used any of our builds. Put on one zero, their energies agreed within 0.13 meV per atom in nine of ten, but about one magnetic run in fifty ended in another state."}, "notes": ["A learned potential took the relaxation's first steps, and DFT finished it. No distortion of lower symmetry was looked for, except any that an order of spins or orbitals brings, so the crystal may be unstable against one.", "The hull is built from a list of measured and predicted phases of these elements, in the same method. Most of those were relaxed by a learned potential and then loosely by DFT, which in a few left the potential's cell as it was.", "In our tests the cohesive energies of 22 transition metals missed by 0.4 eV per atom on average, and a compound carries its elements' errors in proportion.", "The states at the Fermi level are averaged over about 0.1 eV.", "A label such as Ni1 counts that element's sites, in the structure's order.", "Our list of phases has no other structure of this formula, so none was compared."], "values": {"formation_energy_eV_per_atom": -0.531, "energy_above_hull_meV_per_atom": 12, "cohesive_energy_eV_per_atom": 4.26, "band_gap_eV": 0.0, "states_at_fermi_level_per_eV_per_atom": 0.58, "unenhanced_sommerfeld_coefficient_mJ_per_K2_per_mol_of_atoms": 1.37, "density_g_per_cm3": 6.2, "volume_Å3_per_atom": 16.13, "magnetic_order": "none", "dimensions_of_bonding": 3, "is_polar": false, "nearest_neighbours_Å": {"Ni–Ge": 2.37, "Ni–Ga": 2.4, "Ca–Ni": 3.11}, "neighbours": {"Ca": "8 Ni (4 at 3.11 and 4 at 3.15 Å), 6 Ge (4 at 3.12 and 2 at 3.19 Å) and 2 Ga at 3.19 Å [1 more Ge at 3.62 Å]", "Ni1 and Ni2": "4 Ge at 2.37 Å, 4 Ni at 2.88 Å and 4 Ca at 3.15 Å", "Ni3": "3 Ge (1 at 2.37 and 2 at 2.40 Å), 2 Ga at 2.40 Å and 4 Ca at 3.11 Å", "Ga": "4 Ni at 2.40 Å, 4 Ge at 2.88 Å and 4 Ca at 3.19 Å [distorted cuboctahedron]", "Ge1": "4 Ni at 2.40 Å, 4 Ga at 2.88 Å and 4 Ca at 3.19 Å [distorted cuboctahedron]", "Ge2": "5 Ni at 2.37 Å and 4 Ca at 3.12 Å [1 more Ca at 3.62 Å]"}, "shortest_distances_of_other_pairs_Å": {"Ge–Ge": 3.77}, "lowest_mixture_of_other_formulas": [{"formula": "CaNi2Ge2", "space_group": "I4/mmm", "share_of_atoms": 0.714, "formation_energy_eV_per_atom": -0.557, "structure_is_from": "the Materials Project"}, {"formula": "CaNi3Ga2", "space_group": "P6/mmm", "share_of_atoms": 0.171, "formation_energy_eV_per_atom": -0.461, "structure_is_from": "OQMD"}, {"formula": "CaNi2Ga3", "space_group": "Cmcm", "share_of_atoms": 0.086, "formation_energy_eV_per_atom": -0.514, "structure_is_from": "the Materials Project"}, {"formula": "CaGe", "space_group": "Cmcm", "share_of_atoms": 0.029, "formation_energy_eV_per_atom": -0.757, "structure_is_from": "the Materials Project"}], "energy_above_that_mixture_meV_per_atom": 12}, "structure": {"cell": {"a": 4.074, "c": 9.716}, "sites": [["Ca", "2g", 0, 0.5, 0.2477], ["Ni", "1a", 0, 0, 0], ["Ni", "1b", 0.5, 0.5, 0], ["Ni", "2g", 0, 0.5, 0.6313], ["Ga", "1c", 0.5, 0.5, 0.5], ["Ge", "1d", 0, 0, 0.5], ["Ge", "2g", 0, 0.5, 0.8751]], "relaxed_in": "r²SCAN", "before_relaxation": {"source": "a calculated one from the Alexandria database", "space_group": "P-4m2", "cell": {"a": 4.084, "c": 9.95}, "sites": [["Ca", "2g", 0, 0.5, 0.2478], ["Ni", "1a", 0, 0, 0], ["Ni", "1b", 0.5, 0.5, 0], ["Ni", "2g", 0, 0.5, 0.6332], ["Ga", "1c", 0.5, 0.5, 0.5], ["Ge", "1d", 0, 0, 0.5], ["Ge", "2g", 0, 0.5, 0.8734]]}}, "notes_on_the_results": {"notes": ["The formation energy is relative to fcc Ca, ferromagnetic fcc Ni, α-Ga and diamond Ge.", "No lower state came from starting with parallel or opposed spins."]}, "run_times": {"relaxation_and_ground_state": ["The learned potential PET-OMat, first guess at the structure, which DFT may not use (10 atoms): 12 s on 4 vCPUs (AMD EPYC).", "r²SCAN single point, 10 runs: from 10 s (10 atoms, 196 k-points, light settings) to 67 s (20 atoms, 98 k-points, spin-polarised, light settings) on 4 vCPUs (AMD EPYC), summing to 3.9 min.", "r²SCAN single point, 2 runs (20 atoms, spin-polarised, light settings): 29 s (108 k-points) and 33 s (128 k-points) on 16 vCPUs (AMD EPYC).", "r²SCAN relaxation, 2 runs (10 atoms): 15 s (256 k-points, 6 steps) and 17 s (576 k-points, 5 steps) on 16 vCPUs (AMD EPYC).", "r²SCAN single point with band energies (10 atoms, 294 k-points, bands at 148 k-points): 15 s on 16 vCPUs (AMD EPYC).", "Together these used 46 vCPU-minutes."]}}